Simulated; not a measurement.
{"formula": "C11H8CdClN3S", "space_group": "P-1", "property": "orbital make-up of the electronic states", "method": {"name": "r²SCAN+rVV10, with Löwdin's projections of the states", "program": "our DFT code", "known_error": "In our tests on 61 crystals, our DFT code and VASP agreed within 0.05 eV on a centre and 1 point on a share nine times in ten, but another choice of orbitals often changes a share by 10 to 60% of itself, and typically moves a centre by 0.1 eV, or by 0.3 for an early metal's d and 0.7 for a metal's p."}, "notes": ["Our DFT code projects the states on free atoms' orbitals, made orthogonal by Löwdin's method, and our own script averages over energy, so counts and shares are approximate.", "A shell's centre is the mean energy of the middle 80% of its filled states, over all its element's atoms, and its marks are the means around their 10% and 90% points. Its count includes its share of the bonds, so a formally empty shell has one too.", "In our tests against measurement (in arXiv:1505.05245 and arXiv:2007.11150), r²SCAN put the d states of Zn and Cd 1.6 to 3.2 eV too high.", "Energies are from the valence-band top, and states are counted down to −12 eV, or −17 for Cd 4d. A shell may have gaps between its marks, so its centre is a mean and needn't be a level. Weight in a distant band can pull a mark far out, and the centre too.", "The shares of the highest filled and the lowest empty state are means over any states that are degenerate with them. Those within 0.3 eV can differ, since a flatter band nearby can outweigh that state.", "The rest of the states lies in shells that aren't named, such as most elements' outer s, or in no orbital, as between the atoms. Most metals' empty p shells aren't projected on, so their neighbours' counts and shares take in part of that weight.", "The remaining notes are on the crystal's structure and ground state.", "The gap in r²SCAN+rVV10 is typically 20 to 30% too narrow, by our tests."], "caution": "Some of these results are doubtful; see the notes after them.", "structure": {"cell": {"a": 7.56, "b": 9.268, "c": 9.466, "alpha": 104.42, "beta": 105.48, "gamma": 105.06}, "sites": [["Cd", "2i", 0.0216, 0.2917, 0.4163], ["C", "2i", 0.0567, 0.3059, 0.0907], ["C", "2i", 0.1064, 0.8455, 0.9543], ["C", "2i", 0.1085, 0.3643, 0.9798], ["C", "2i", 0.2123, 0.9397, 0.1101], ["C", "2i", 0.2211, 0.0188, 0.4836], ["C", "2i", 0.2723, 0.4999, 0.0287], ["C", "2i", 0.2767, 0.0348, 0.8735], ["C", "2i", 0.3171, 0.5117, 0.2903], ["C", "2i", 0.352, 0.0869, 0.1461], ["C", "2i", 0.3807, 0.5747, 0.1866], ["C", "2i", 0.3835, 0.1365, 0.0255], ["N", "2i", 0.1425, 0.8931, 0.8386], ["N", "2i", 0.1598, 0.3815, 0.244], ["N", "2i", 0.2056, 0.1425, 0.4882], ["H", "2i", 0.0242, 0.3061, 0.8563], ["H", "2i", 0.1859, 0.8996, 0.2028], ["H", "2i", 0.2991, 0.0661, 0.775], ["H", "2i", 0.3116, 0.5435, 0.9411], ["H", "2i", 0.3944, 0.5672, 0.4153], ["H", "2i", 0.4349, 0.1618, 0.2666], ["H", "2i", 0.4903, 0.2512, 0.0497], ["H", "2i", 0.5121, 0.6789, 0.2316], ["S", "2i", 0.2512, 0.8492, 0.477], ["Cl", "2i", 0.2278, 0.547, 0.6512]], "relaxed_in": "r²SCAN+rVV10", "starting_structure": "a measured one from the Crystallography Open Database"}, "values": {"filled_shells": {"Cd 4d": {"electrons_per_atom": 10.0, "centre_eV": -6.7, "lower_mark_eV": -7.3, "upper_mark_eV": -5.3}, "C 2p": {"electrons_per_atom": 2.7, "centre_eV": -5.02, "lower_mark_eV": -9.9, "upper_mark_eV": -1.5}, "N 2p": {"electrons_per_atom": 3.7, "centre_eV": -3.87, "lower_mark_eV": -8.7, "upper_mark_eV": -0.8}, "H 1s": {"electrons_per_atom": 0.7, "centre_eV": -6.07, "lower_mark_eV": -10.3, "upper_mark_eV": -3.3}, "S 3p": {"electrons_per_atom": 4.3, "centre_eV": -1.86, "lower_mark_eV": -5.9, "upper_mark_eV": -0.1}, "Cl 3p": {"electrons_per_atom": 5.7, "centre_eV": -1.54, "lower_mark_eV": -3.2, "upper_mark_eV": -0.7}}, "shares_within_0.3_eV_of_the_valence_band_top_percent": {"S 3p": 59, "N 2p": 22, "C 2p": 9, "Cl 3p": 7, "Cd 4d": 2, "the rest": 2}, "shares_within_0.3_eV_of_the_conduction_band_bottom_percent": {"C 2p": 71, "N 2p": 25, "the rest": 4}, "shares_of_the_highest_filled_state_percent": {"S 3p": 63, "N 2p": 19, "Cl 3p": 9, "Cd 4d": 3, "C 2p": 3, "the rest": 3}, "shares_of_the_lowest_empty_state_percent": {"C 2p": 70, "N 2p": 25, "the rest": 5}}, "ground_state": {"method": "r²SCAN+rVV10", "program": "our DFT code", "energy_above_hull_meV_per_atom": 235, "magnetic_order": "none"}, "notes_on_the_results": {"notes": ["What a shell has below the lowest energy that is counted, as in the 2s bands of N, O and F, is left out, so its count can be short. That limit may run through a band here, so the marks and centres of H 1s may depend on it.", "The remaining notes are on the crystal's structure and ground state.", "Its volume ends 5% smaller than in the measured structure from which it began. The calculation leaves out thermal and zero-point expansion."]}, "run_times": {"this_property": ["Our DFT code, r²SCAN+rVV10 single point with density of states (50 atoms, 36 k-points, 392-point k-mesh for the density of states): 2.9 min on 16 vCPUs (AMD EPYC)."]}}